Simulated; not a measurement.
{"formula": "CaHf2ZrN4", "space_group": "Imma", "property": "optical response and colour of a metal", "method": {"name": "r²SCAN", "program": "dft", "known_error": "In our tests on 21 metals, its reflectance near 633 nm missed the measured one by 4 percentage points in the median, but by 19 to 28 in copper, TiN and AuAl₂, and in an earlier test by 38 in VN."}, "notes": ["The spectrum is that of independent particles, without local fields or spin–orbit coupling. The free electrons' damping isn't calculated, but taken as 0.1 eV. The transitions between bands are smeared by 0.1 eV, and their lifetimes, which would smooth peaks and dips, are left out.", "A reflectance is a flat surface's at normal incidence, and the colour is that of its mirror reflection in daylight. They and ε are means over polarisations. The film is free-standing and has that mean ε, and the sunlight is AM1.5G. The sphere is far smaller than the wavelength, and a value for a range is a mean over photon energy. The dip is the lowest clear local minimum from 390 to 750 nm, and its place is only rough.", "The lowest plasmon is taken as the first energy at which ε₁ rises through zero with an ε₂ under 2, or under 5 if that zero is sharp. The strongest peak of energy loss can lie far higher."], "structure": {"cell": {"a": 6.491, "b": 6.556, "c": 9.202}, "sites": [["Ca", "4c", 0.25, 0.25, 0.25], ["Hf", "4a", 0, 0, 0], ["Hf", "4d", 0.25, 0.25, 0.75], ["Zr", "4b", 0, 0, 0.5], ["N", "8h", 0, 0.0198, 0.7524], ["N", "8i", 0.2438, 0.25, 0.9921]], "relaxed_in": "r²SCAN", "starting_structure": "a calculated one from the Alexandria database"}, "values": {"unscreened_plasma_energy_of_free_electrons_eV": 5.73, "least_unscreened_plasma_energy_over_polarisations_eV": 5.47, "polarisation_of_plasmon_and_onset": "none, as they are those of the mean ε", "lowest_plasmon_eV": 2.43, "interband_onset_eV": null, "width_of_clear_window_above_plasmon_eV": 0.43, "reflectance_percent": {"450 nm": 7, "550 nm": 51, "633 nm": 70, "650 nm": 70}, "permittivity_at_633_nm": {"ε1": -4.0, "ε2": 2.8}, "dip_in_reflectance": {"wavelength_nm": 480, "reflectance_percent": 4}, "interband_ε2": {"0.5 eV": 22, "0.75 eV": 7.2, "1 eV": 4.8, "1.25 eV": 2.4, "1.5 eV": 1.6, "2 eV": 2.2, "3 eV": 1.7, "5 eV": 4.5}, "plasmonic_quality_−ε1/ε2_at_633_nm": 1.4, "colour_CIELAB": {"L*": 75, "a*": 13, "b*": 69, "C*": 71}, "sunlight_absorbed_by_an_opaque_piece_percent": 35, "daylight_through_a_10_nm_film_percent": 82, "width_of_hyperbolic_range_eV": 0.0, "absorption_of_a_small_sphere_in_water_um2_per_um3": {"400 to 700 nm": 37, "700 to 1350 nm": 8.0}, "mean_interband_ε2_from_800_to_2500_nm": 6.2}, "ground_state": {"method": "r²SCAN", "program": "dft", "energy_above_hull_meV_per_atom": 30, "magnetic_order": "none"}, "notes_on_the_results": {"notes": ["The free electrons' plasma energy is 5.73 eV (5.5 along a, 6.1 along b and 5.6 along c). With the transitions between bands, the lowest plasmon lies at 2.43 eV, where the mean ε₁ rises through zero and ε₂, with the free electrons' part, is 1.2. By axis, the lowest plasmons are: 2.38 eV along a, 2.43 eV along b and 2.46 eV along c.", "Up to 8 eV, the mean ε₂ of the transitions between bands has a local peak of 2.4 at 1.9 eV. It is already over 1 at 0.3 eV, the lowest energy that is looked at, so no onset is given. But it falls under 1 higher up. Counting only energies below 5 eV, it stays there longest from 2.38 eV, and that stretch ends at 2.86 eV. It stays under 1 from the plasmon up to 2.86 eV, which is a clear window of 0.43 eV.", "At 633 nm, by axis, ε is −4.2 + 1.5i along a, −4.6 + 1.0i along b and −3.2 + 5.8i along c. Depending on the polarisation, it reflects 76% along a, 85% along b and 49% along c, a contrast of 36 points.", "Between 0.5 and 5 eV, a small sphere of it in water absorbs with its most prominent peak at 2.05 eV, where its cross-section for each volume is 146 μm² per μm³ and ε is −3.5 + 0.90i for the polarisation that absorbs most. The sphere's plasmon needs ε₁ near −3.5 and a small ε₂.", "From 2.39 eV to 2.45 eV, ε₁ is negative for one polarisation and positive for another. But to count as hyperbolic it has to be larger in size than ε₂ in both, and no such range is 0.05 eV wide. Within that stretch it comes nearest at 2.41 eV, where ε is 0.20 + 1.0i along a, −0.18 + 0.65i along b and −0.42 + 1.9i along c."]}, "run_times": {"this_property": ["r²SCAN single point with independent-particle optics (16 atoms, 300 k-points, 150-point k-mesh for the optics, 198 bands, k·p interpolation between the k-points): 3.5 min on 4 vCPUs (AMD EPYC)."]}}